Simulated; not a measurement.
{"formula": "Bi2Ge3S6", "space_group": "C2/m", "property": "electric field gradients and quadrupole couplings", "method": {"name": "r²SCAN", "program": "dft", "known_error": "In our tests on 74 crystals, 83 quadrupole couplings of various elements lay typically 10% from the measured ones, and within 25% four times in five, though small ones can be far off."}, "notes": ["The gradients are for atoms at rest. Vzz is the tensor's principal value of largest size. A coupling is the size of eQVzz/h, for the isotope's tabulated quadrupole moment Q (Stone, IAEA, INDC(NDS)-0833, 2021, and for Bi arXiv:2503.19488). A site's number counts its element's sites in the structure's order. The gradients are calculated with harder PAW data than usual, which can change the gradients at elements other than Bi by about a tenth.", "Spin–orbit coupling is left out, which can move the gradients at and beside Bi. In our tests it moved some heavy elements' by next to nothing, and Bi's in Bi₂Se₃ by over half.", "The remaining notes are on the crystal's structure and ground state.", "The ground state's two gaps alone don't show whether spin–orbit coupling has inverted the bands.", "Without spin–orbit coupling, the gap in r²SCAN of a compound of Pb, Bi or Po can be far wider than the real one, as it is in PbTe and Bi₂Te₃.", "With spin–orbit coupling a gap in r²SCAN is usually too narrow, unless the bands are inverted, so it needn't be nearer the real one than the gap without."], "caution": "Some of these results are doubtful; see the notes after them.", "structure": {"cell": {"a": 13.635, "b": 3.889, "c": 20.091, "beta": 91.48}, "sites": [["Bi", "4i", 0.1112, 0, 0.3773], ["Bi", "4i", 0.3577, 0, 0.0502], ["Ge", "4i", 0.0734, 0, 0.1273], ["Ge", "4i", 0.2113, 0, 0.7411], ["Ge", "4i", 0.3851, 0, 0.4411], ["S", "2a", 0, 0, 0], ["S", "2c", 0, 0, 0.5], ["S", "4i", 0.1702, 0, 0.2505], ["S", "4i", 0.2244, 0, 0.6186], ["S", "4i", 0.2635, 0, 0.9087], ["S", "4i", 0.4813, 0, 0.343], ["S", "4i", 0.4697, 0, 0.1617]], "relaxed_in": "r²SCAN", "starting_structure": "a guess, made by putting other elements into another crystal's structure, and relaxing or resizing it with learned potentials"}, "values": {"sites": {"Bi1": {"Vzz_1e21_V_per_m2": -14.1, "asymmetry": 0.03, "Vzz_axis": "at 22° to its shortest bond (to S)", "isotope": "209Bi", "quadrupole_coupling_size_MHz": 144, "highest_NQR_line_MHz": 24.1}, "Bi2": {"Vzz_1e21_V_per_m2": 3.37, "asymmetry": 0.26, "Vzz_axis": "at 30° to its shortest bond (to S)", "isotope": "209Bi", "quadrupole_coupling_size_MHz": 34.3, "highest_NQR_line_MHz": 5.69}, "Ge1": {"Vzz_1e21_V_per_m2": 6.55, "asymmetry": 0.34, "isotope": "73Ge", "quadrupole_coupling_size_MHz": 31.0, "highest_NQR_line_MHz": 5.13}, "Ge2": {"Vzz_1e21_V_per_m2": -7.71, "asymmetry": 0.22, "isotope": "73Ge", "quadrupole_coupling_size_MHz": 36.6, "highest_NQR_line_MHz": 6.07}, "Ge3": {"Vzz_1e21_V_per_m2": -11.0, "asymmetry": 0.02, "isotope": "73Ge", "quadrupole_coupling_size_MHz": 52.4, "highest_NQR_line_MHz": 8.73}, "S1": {"Vzz_1e21_V_per_m2": 4.26, "asymmetry": 0.76, "isotope": "33S", "quadrupole_coupling_size_MHz": 7.15, "highest_NQR_line_MHz": 3.9}, "S2": {"Vzz_1e21_V_per_m2": -2.26, "asymmetry": 0.25, "isotope": "33S", "quadrupole_coupling_size_MHz": 3.79, "highest_NQR_line_MHz": 1.92}, "S3": {"Vzz_1e21_V_per_m2": -3.58, "asymmetry": 0.11, "isotope": "33S", "quadrupole_coupling_size_MHz": 6.01, "highest_NQR_line_MHz": 3.01}, "S4": {"Vzz_1e21_V_per_m2": 2.76, "asymmetry": 0.35, "isotope": "33S", "quadrupole_coupling_size_MHz": 4.64, "highest_NQR_line_MHz": 2.37}, "S5": {"Vzz_1e21_V_per_m2": -5.93, "asymmetry": 0.07, "isotope": "33S", "quadrupole_coupling_size_MHz": 9.95, "highest_NQR_line_MHz": 4.98}, "S6": {"Vzz_1e21_V_per_m2": -3.36, "asymmetry": 0.81, "isotope": "33S", "quadrupole_coupling_size_MHz": 5.65, "highest_NQR_line_MHz": 3.11}, "S7": {"Vzz_1e21_V_per_m2": -4.51, "asymmetry": 0.59, "isotope": "33S", "quadrupole_coupling_size_MHz": 7.57, "highest_NQR_line_MHz": 4.0}}}, "ground_state": {"method": "r²SCAN", "program": "dft", "energy_above_hull_meV_per_atom": 99, "magnetic_order": "none"}, "notes_on_the_results": {"notes": ["By Löwdin's projections, Bi1's p orbital along the axis of Vzz holds 0.75 electrons, and the two across it 0.72 each on average; Bi2's p orbital along the axis of Vzz holds 0.73 electrons, and the two across it 0.74 each on average. These counts move charge from anions to cations, so they compare only between sites with like neighbours, and to about 0.03 electron. In our tests an imbalance of under 0.2 electron followed the gradient poorly.", "Where the asymmetry is near 1, Vzz's sign and axis say little."]}, "run_times": {"this_property": ["r²SCAN single point with electric field gradients (22 atoms, 80 k-points, 800 eV cutoff): 34 s on 16 vCPUs (AMD EPYC).", "r²SCAN single point (22 atoms, 80 k-points): 17 s on 16 vCPUs (AMD EPYC).", "Together these used 14 vCPU-minutes."]}}